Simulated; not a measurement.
{"title": "I* + H* → HI(g), at an adatom and the nearest rest atom (Ge–I and Ge–H) on Ge(111)-2×2 with adatoms", "sort": "recombinative desorption", "process": "epitaxy on Ge from the vapour, or its doping, pretreatment or contamination", "equation": "I* + H* → HI(g)", "surface": "Ge(111)-2×2 with adatoms: one adatom over a second-layer atom (the T4 site) and one rest atom in each 2×2 unit, as a model of the clean face's larger reconstruction. It is clean but for the reacting site. The site is an adatom and the nearest rest atom (Ge and Ge), of which the first bears I and the second H. In the equation, * marks a group on the surface.", "series": [{"series": "recombinative desorption, as the reaction changes (crystal: Ge; face: (111)-2×2 with adatoms; cover of the other sites: none; site: an adatom and the nearest rest atom)", "what_changes": "the reaction", "here": "I* + H* → HI(g), at an adatom and the nearest rest atom (Ge–I and Ge–H)"}, {"series": "recombinative desorption, as the crystal changes (reaction: I* + H* → HI(g); face: (111)-2×2 with adatoms; cover of the other sites: none; site: an adatom and the nearest rest atom)", "what_changes": "the crystal", "here": "Ge, at an adatom and the nearest rest atom (Ge–I and Ge–H)"}, {"series": "recombinative desorption, as the face changes (reaction: I* + H* → HI(g); crystal: Ge; cover of the other sites: none)", "what_changes": "the face", "here": "(111)-2×2 with adatoms, at an adatom and the nearest rest atom (Ge–I and Ge–H)"}, {"series": "recombinative desorption, as the site's atoms change (reaction: I* + H* → HI(g); crystal: Ge; face: (111)-2×2 with adatoms; cover of the other sites: none; site: an adatom and the nearest rest atom)", "what_changes": "the site's atoms", "here": "at an adatom and the nearest rest atom (Ge–I and Ge–H)"}], "method": {"slab": "The slab has 8 atomic layers, and was built at the bulk's r²SCAN+rVV10 lattice constants. Its lowest two layers are held, as is the underside's ending of H. The top's reconstruction and cover were chosen, and weren't tested against others. For this record DFT relaxed all but the 36 held atoms of the slab's 113 (Ge₉₉H₁₃I), in a periodic cell of 13.86 by 13.86 Å at 60° (1.66 nm²) that is 30 Å high.", "dft": "Plane-wave PAW DFT in our DFT code, with a cutoff of 510 eV (around which the plane waves fade out), a 2×2 mesh of k-points shifted from Γ by 0.5 and 0.5 of a step, Gaussian smearing of 0.02 eV and a dipole correction. Each gas is one molecule in a box, at the same cutoff. Structures were converged on r²SCAN+rVV10's own forces, to 0.03 eV/Å unless a doubt says otherwise, by our optimiser, in which a learned potential only chooses the next point. Each energy is then a single point with a search for lower electronic states, magnetic ones included. The values in HSE06-D3(BJ), rev-vdW-DF2 and RPBE are such single points on r²SCAN+rVV10's structures, and not those methods' own minima or saddles. RPBE has no dispersion term, so can put a state that dispersion binds, as it does a large adsorbed molecule, far too high.", "search": "Paths were searched with the potential PET-MAD (PET-MAD-S 1.6, learned from r²SCAN without spin), with D3(BJ) added. From 2 choices of reacting atoms it relaxed 80 poses with the bonds half made, tried to climb from 2 of them to saddles, and drove the bonds from 10 other starts, and found 10 paths, repeats included. One of the lowest paths was then tried in DFT. A lower path, or another reaction altogether, may exist.", "zero_point_terms": "They are harmonic, from the vibrations of 13 atoms at and around the reacting bonds, with all the others held. Each is for r²SCAN+rVV10's own states, and needn't suit a method whose value is between others."}, "known_errors": ["This sort of step missed our check against measurements. Against 6 measured barriers to the desorption of H₂ from Si, Ge and diamond, and of HCl and HBr from Ge, with zero-point terms added and the lowest of our mechanisms for each, r²SCAN+rVV10 was off by 0.33 eV on average (15% of their mean size), and too high in 4. On the same structures the error was 0.34 eV (15%) in HSE06-D3(BJ), 0.43 eV (19%) in rev-vdW-DF2, 0.49 eV (21%) in RPBE. Of 8 differences over 0.3 eV between those cases, r²SCAN+rVV10 had the right sign in 8, and was off by 0.63 eV (39%) on average. Most of the references rest on desorption peaks with an assumed prefactor, and are uncertain by about 15%. The largest misses, on diamond, are each for one mechanism. ", "In 94 random steps of this kind, a second search with two to four times the tries found a path more than 0.1 eV lower, or one with no barrier, in 6, where barriers averaged 1.0 eV. Six slower ones hadn't ended, and neither search can find a mechanism that wasn't among its routes.", "On our structures, mostly of non-metals, VASP's single points repeated 133 of r²SCAN+rVV10's barriers to 0.008 eV on average (1% of their mean size), and 159 reaction energies to 0.012 eV (1%). A finer k-mesh moved such values by under 0.01 eV on average (under 1%), and by 0.17 eV at most.", "Energies are electronic ones, extrapolated to no smearing, with no zero-point, thermal or entropy terms and no spin–orbit coupling. They hold for this slab and coverage, and the slab's size wasn't varied for this case."], "reacting_bonds": {"site_and_mechanism": "the two groups join and leave", "bonds_to_form": ["I112–H113"], "bonds_to_break": ["Ge3–H113"], "bonds_free_to_break_or_stay": ["Ge110–I112", "Ge110–Ge4"]}, "outcome": "No saddle was found. The atoms were dragged into the product's bonding, and fell out of it when they were let go. So as far as it was followed, the step needs only the rise to the products apart. The rest of the way to the gas wasn't calculated.", "values": [{"quantity": "rise with no saddle", "definition": "The energy of the products apart less that of the surface before the step. r²SCAN+rVV10 found no saddle on the way. The other methods didn't test for one.", "eV": {"r²SCAN+rVV10": 1.75, "HSE06-D3(BJ)": 1.86, "rev-vdW-DF2": 1.42, "RPBE": 1.24}, "agreement": "The slab's 3 methods with dispersion span 0.44 eV, or 25% of r²SCAN+rVV10's value.", "zero_point_term_to_add_eV": {"r²SCAN+rVV10": -0.09}}, {"quantity": "reaction energy", "definition": "The energy of the products apart less that of the surface before the step. It's negative where the step releases energy. The surface after is the lowest of 2 relaxed forms.", "eV": {"r²SCAN+rVV10": 1.75, "HSE06-D3(BJ)": 1.86, "rev-vdW-DF2": 1.42, "RPBE": 1.24}, "agreement": "The slab's 3 methods with dispersion agree on the sign, and span 0.44 eV, or 25% of r²SCAN+rVV10's value. RPBE, without dispersion, has the same sign as r²SCAN+rVV10.", "zero_point_term_to_add_eV": {"r²SCAN+rVV10": -0.09}}], "states": {"about": "All of these are r²SCAN+rVV10's, unless a key names another method. An atom's number is its place in the cell, and a bonded neighbour is any atom within about 1.3 times the sum of the covalent radii, which at a saddle can be a mere contact. Energies count from the surface before the step, with any arriving gas far away. Stiff vibrations are the harmonic ones above 1300 cm⁻¹, of the atoms around the reacting bonds alone. Bader's charges are left out where their basins were doubtful, and on a slab with covalent bonds between like atoms, where their signs can mislead. Löwdin's are on another scale, and are too positive by the electrons that their orbitals miss, as their mean shows. A slab's gap and edges are those of the whole thin slab at its k-points, surface states and underside included, so they aren't the material's own. Those points omit Γ, so they can overstate even the slab's gap, and serve only to compare states. Where a molecule has no bound empty level, its LUMO is a state of its box. The dipole is the whole cell's, and is positive where its positive end is on top.", "in_order": [{"state": "the surface before the step", "is": "a minimum", "energy_eV": 0.0, "lengths_Å": {"I112–H113": 5.28, "Ge3–H113": 1.54, "Ge110–I112": 2.57, "Ge110–Ge4": 2.62}, "stiff_vibrations_per_cm": [2054], "bonded_neighbours_Å": {"Ge3": "H113 1.54, Ge15 2.43, Ge14 2.43, Ge17 2.43", "Ge4": "Ge16 2.47, Ge13 2.51, Ge18 2.51, Ge110 2.62", "Ge110": "I112 2.57, Ge2 2.62, Ge6 2.62, Ge4 2.62, Ge16 2.86", "I112": "Ge110 2.57", "H113": "Ge3 1.54"}, "loewdin_charges_e": {"Ge3": 0.1, "Ge4": 0.01, "Ge110": 0.15, "I112": -0.12, "H113": -0.01, "mean of all atoms": 0.03}, "gap_eV": {"r²SCAN+rVV10": 0.54, "HSE06-D3(BJ)": 0.81}, "band_edges_from_the_vacuum_eV": {"r²SCAN+rVV10": {"highest_filled": -5.12, "lowest_empty": -4.58}, "HSE06-D3(BJ)": {"highest_filled": -5.22, "lowest_empty": -4.42}}, "dipole_e_Å": -0.52}, {"state": "the path's start", "is": "a minimum", "energy_eV": 0.0, "lengths_Å": {"I112–H113": 5.29, "Ge3–H113": 1.54, "Ge110–I112": 2.57, "Ge110–Ge4": 2.62}}, {"state": "the path's end", "is": "no minimum, but the point to which the atoms were dragged", "energy_eV": 1.58, "lengths_Å": {"I112–H113": 1.62, "Ge3–H113": 3.39, "Ge110–I112": 4.41, "Ge110–Ge4": 2.64}}, {"state": "the surface after the step", "is": "a minimum", "lengths_Å": {"Ge110–Ge4": 2.63}, "bonded_neighbours_Å": {"Ge3": "Ge14 2.48, Ge15 2.48, Ge17 2.48", "Ge4": "Ge16 2.49, Ge13 2.50, Ge18 2.50, Ge110 2.63", "Ge110": "Ge16 2.59, Ge2 2.63, Ge4 2.63, Ge6 2.63"}, "loewdin_charges_e": {"Ge3": -0.09, "Ge4": 0.03, "Ge110": 0.11, "mean of all atoms": 0.03}, "gap_eV": {"r²SCAN+rVV10": 0.6, "HSE06-D3(BJ)": 0.87}, "band_edges_from_the_vacuum_eV": {"r²SCAN+rVV10": {"highest_filled": -4.81, "lowest_empty": -4.21}, "HSE06-D3(BJ)": {"highest_filled": -4.88, "lowest_empty": -4.01}}, "dipole_e_Å": -0.27}, {"state": "the leaving gas", "is": "a molecule of HI", "lengths_Å": {"I112–H113": 1.61}, "stiff_vibrations_per_cm": [2319], "bonded_neighbours_Å": {"I112": "H113 1.61", "H113": "I112 1.61"}, "loewdin_charges_e": {"I112": -0.04, "H113": 0.11, "mean of all atoms": 0.04}, "homo_lumo_gap_eV": {"r²SCAN+rVV10": 5.62, "HSE06-D3(BJ)": 6.2}}]}, "structures": {"about": "Positions in Å of the reacting groups and the atoms that hold them, with the vacuum along +z. The slab is periodic in its plane, so two bonded atoms may be printed a cell apart. The minima and saddles are r²SCAN+rVV10's.", "the path's start": "Ge2 9.38 0.17 18.11; Ge3 5.77 2.00 18.21; Ge4 12.51 2.00 18.10; Ge6 9.38 3.84 18.11; Ge13 13.73 -0.12 17.53; Ge14 6.96 0.02 17.47; Ge15 3.47 2.01 17.45; Ge16 10.40 2.01 16.81; Ge17 6.96 3.99 17.47; Ge18 13.73 4.12 17.53; Ge110 10.41 2.01 19.67; I112 10.42 2.02 22.24; H113 5.75 2.00 19.75", "the surface after the step": "Ge2 9.29 0.10 18.03; Ge3 5.77 2.00 18.76; Ge4 12.59 2.01 18.03; Ge6 9.29 3.92 18.03; Ge13 13.77 -0.14 17.50; Ge14 6.84 0.15 17.50; Ge15 3.63 2.01 17.50; Ge16 10.38 2.02 16.87; Ge17 6.84 3.86 17.50; Ge18 13.77 4.15 17.50; Ge110 10.39 2.00 19.46"}, "run_times": ["relaxations with the learned potential PET-MAD and D3(BJ) (113 atoms): 41 s on 8 vCPUs (AMD EPYC).", "search for the step's paths with the learned potential PET-MAD and D3(BJ) (113 atoms): 595 s on 16 vCPUs (Intel Xeon).", "r²SCAN+rVV10 relaxation in our DFT code, with the learned potential PET-MAD choosing the steps, 3 runs (111 to 113 atoms): 152 to 499 s each on 16 vCPUs (Intel Xeon).", "r²SCAN+rVV10 single point in our DFT code, with a search for lower electronic states, 4 runs (111 to 113 atoms): 494 to 1,742 s each on 16 vCPUs (AMD EPYC 9755, Intel Xeon, Intel Xeon Platinum 8488C).", "r²SCAN+rVV10 search for saddles and their ends in our DFT code, with the learned potential PET-MAD choosing the steps (113 atoms): 12,207 s on 32 vCPUs (Intel Xeon).", "r²SCAN+rVV10 single point in our DFT code, with a search for lower electronic states, 2 runs (113 atoms): 323 to 758 s each on 32 vCPUs (AMD EPYC, Intel Xeon).", "r²SCAN+rVV10 relaxation of a molecule in our DFT code, with the learned potential PET-MAD choosing the steps (2 atoms): 15 s on 8 vCPUs (Intel Xeon).", "r²SCAN+rVV10 single point of a molecule in our DFT code, with a search for lower electronic states (2 atoms): 18 s on 8 vCPUs (Intel Xeon).", "rev-vdW-DF2 single point of a molecule in our DFT code, with a search for lower electronic states (2 atoms): 19 s on 8 vCPUs (Intel Xeon).", "RPBE single point of a molecule in our DFT code, with a search for lower electronic states (2 atoms): 11 s on 8 vCPUs (Intel Xeon).", "HSE06-D3(BJ) single point of a molecule in our DFT code, with a search for lower electronic states (2 atoms): 21 s on 8 vCPUs (Intel Xeon).", "rev-vdW-DF2 single point in our DFT code, with a search for lower electronic states, 2 runs (111 to 113 atoms): 297 to 480 s each on 16 vCPUs (AMD EPYC).", "RPBE single point in our DFT code, with a search for lower electronic states, 2 runs (111 to 113 atoms): 285 to 392 s each on 16 vCPUs (AMD EPYC, Intel Xeon 6975P-C).", "HSE06-D3(BJ) single point in our DFT code, with a search for lower electronic states, 2 runs (111 to 113 atoms): 36 to 48 s each on one H100.", "r²SCAN+rVV10 force constants by finite differences in our DFT code, 2 runs (111 to 113 atoms): 2,048 to 2,323 s each on 16 vCPUs (AMD EPYC, Intel Xeon).", "r²SCAN+rVV10 force constants by finite differences in our DFT code (2 atoms): 40 s on 8 vCPUs (Intel Xeon)."]}